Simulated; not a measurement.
{"formula": "Sb2O3", "space_group": "Fd-3m", "property": "a structure, formation energy and energy above competing phases from up to four learned potentials", "method": {"name": "a look by learned potentials, starting from the crystal as relaxed in r²SCAN+rVV10", "program": "UPET 0.3.1; MACE 0.3.16; ASE 3.30", "run_in": "the learned potential PET-MAD", "as_run": ["Learned potentials relaxed the crystal again, with its symmetry kept, so the structure and all values here come from their relaxations and not from DFT's. They give no moments and no gap. This is PET-MAD's structure."], "in_general": "Up to four learned potentials, and not DFT, relax the crystal, its elements and its likeliest competing phases: PET-MAD 1.6 and PET-OMATPES, which learned r²SCAN, and PET-OMat and MACE-MPA-0, which learned PBE. The first that suits it gives the values. None has dispersion or tells magnetic orders apart. For nine in ten dense, nonmagnetic crystals, volume was within 1% of r²SCAN's, and energy above competing phases within 25 meV per atom. ASE relaxes each structure, and our own scripts compare their energies. A gas is taken as a solid, with a fixed correction to r²SCAN's gas in the potentials that learned that functional.", "caveats": ["This crystal's bonds form no network in three dimensions. If its parts are held together only weakly, the volume can be far off, since the energy then changes little with the gaps between them and no potential has dispersion."]}, "notes": ["potential | learned from | space group | volume (Å³ per atom) | formation energy (eV per atom) | height above the lowest mixture (meV per atom) | height above the formula's lowest other listed structure (meV per atom)", "Fixed settings of the potentials' relaxations of a crystal and its competing phases, unless a run says otherwise: BFGS moves the atoms and the cell together, in steps of up to 0.15 Å, until the forces are under 0.003 eV/Å or ten energies in a row lie within 0.04 meV per atom. It stops after 300 steps, or fewer in a cell of over 20 atoms, and has then settled only if its energy moved by under 2 meV per atom in the last fifth of those steps."], "caution": "Some of these results are doubtful; see the notes after them.", "structure": {"origin_choice": 2, "cell": {"a": 11.096}, "sites": [["Sb", "32e", 0.2409, 0.2409, 0.2409], ["O", "48f", 0.3123, 0.125, 0.125]], "relaxed_in": "r²SCAN+rVV10", "starting_structure": "a measured one from the Crystallography Open Database"}, "values": {"volume_in_a_learned_potential_at_its_own_relaxed_structure_in_Å³_per_atom": 18.11, "formation_energy_in_a_learned_potential_at_its_own_relaxed_structures_in_eV_per_atom": -1.383, "energy_above_competing_phases_in_a_learned_potential_at_its_own_relaxed_structures_in_meV_per_atom": -57}, "notes_on_the_results": {"notes": ["Learned potentials relaxed the crystal again, with its symmetry kept, so the structure and all values here come from their relaxations and not from DFT's. They give no moments and no gap. This is PET-MAD's structure.", "Relaxed Sb₂O₃: space group Fd-3m, 20 atoms in the primitive cell, 18.11 Å³ per atom, 5.35 g/cm³", "{\"group\": \"Fd-3m\", \"origin\": 2, \"cell\": {\"a\": 11.315}, \"sites\": [[\"Sb\", \"32e\", 0.2384, 0.2384, 0.2384], [\"O\", \"48f\", 0.3098, 0.125, 0.125]]}", "Neighbours: Sb has 3 O at 1.99 Å [SbO₃ trigonal pyramid]. O has 2 Sb at 1.99 Å (132° apart). The shortest Sb–Sb distance is 3.63 Å.", "The strongest bonds, judged by their lengths, form separate Sb₄O₆ groups, and the shortest contact between those is Sb–O at 2.98 Å.", "PET-MAD | r²SCAN | Fd-3m | 18.11 | −1.383 | −57 | −2", "PET-OMATPES | r²SCAN | Fd-3m | 17.43 | −1.421 | −53 | 4", "PET-OMat | PBE | Fd-3m | 18.92 | −1.315 | −78 | 10", "MACE-MPA-0 | PBE | Fd-3m | 20.01 | −1.280 | −85 | 6", "Each potential's energies are on its own scale. It relaxed the elements too, and the listed phases that were likeliest to compete: 4 compounds of other formulas and 3 other structures of this formula. In PET-MAD the energy above these competing phases is −57 meV per atom, which is the height above the mixture. The crystal lies within 5 meV per atom of the lowest other listed structure in that potential, which counts as a tie.", "In PET-MAD and PET-OMATPES, the lowest mixture is 90% SbO₂ (from the Materials Project, space group C2/c) and 10% elemental Sb (space group R-3m), by atoms. In PET-OMat and MACE-MPA-0, it is 94% Sb₄O₇ (structure by analogy, space group P-1) and 6% elemental Sb (space group R-3m), by atoms. In each potential, the formula's lowest other listed structure is Sb₂O₃ (from the Materials Project, space group Pccn).", "The two that learned r²SCAN differ by 4% in volume, so the structure above is doubtful, and the other's may be the nearer to r²SCAN's own. This crystal's bonds form no network in three dimensions. If its parts are held together only weakly, the volume can be far off, since the energy then changes little with the gaps between them and no potential has dispersion.", "Relaxing the crystal took 7 steps in PET-MAD, 10 steps in PET-OMATPES (from PET-MAD's result), 8 steps in PET-OMat and 11 steps in MACE-MPA-0."], "on_the_method": {"caveats": ["The two that learned r²SCAN differ by 4% in volume, so the structure above is doubtful, and the other's may be the nearer to r²SCAN's own."]}}, "run_times": {"this_calculation": ["The learned potentials MACE-MPA-0, PET-MAD, PET-OMat and PET-OMATPES, relaxation in each, 12 runs: from 16 s (20 atoms) to 57 s (40 atoms) on 4 vCPUs, summing to 7.2 min."]}}